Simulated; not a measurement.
{"formula": "Cu6IrO8Cl", "space_group": "Fm-3m", "property": "effective masses", "method": {"name": "r²SCAN without spin–orbit coupling or phonons, as the bare bands' conductivity masses, averaged over each edge's carriers at 300 K", "program": "The DFT code and BoltzTraP2 26.3.1"}, "notes": ["The distance to the next band is the least at one k-point, among the states within 0.1 eV of the edge.", "The masses are averaged over magnetic domains.", "Spin–orbit coupling on its heavy atoms can change the masses markedly.", "The moments are held in their order, which a real crystal may have lost at 300 K. Another order, even of nearly the same energy, can halve or double a heavy mass.", "The remaining notes are on the crystal's structure and ground state.", "r²SCAN can choose the wrong magnetic order, or give one to a crystal that really has none."], "caution": "Some of these results are doubtful; see the notes after them.", "structure": {"cell": {"a": 9.045}, "sites": [["Cu", "24d", 0, 0.25, 0.25], ["Ir", "4a", 0, 0, 0], ["O", "32f", 0.1352, 0.1352, 0.1352], ["Cl", "4b", 0.5, 0.5, 0.5]], "relaxed_in": "r²SCAN", "starting_structure": "a calculated one, made by putting other elements into a structure from the Materials Project or the Crystallography Open Database and relaxing it with the learned potential PET-OMat"}, "values": {"electron_mass_mₑ": 3.7, "electron_density_of_states_mass_mₑ": 8.1, "effective_density_of_conduction_states_at_300_K_per_cm3": 5.7e+20, "distance_to_the_next_conduction_band_of_its_spin_eV": 0.0, "hole_mass_mₑ": 1.3, "hole_density_of_states_mass_mₑ": 1.5, "effective_density_of_valence_states_at_300_K_per_cm3": 4.8e+19, "distance_to_the_next_valence_band_of_its_spin_eV": 0.29}, "ground_state": {"method": "r²SCAN", "program": "dft", "energy_above_hull_meV_per_atom": 0, "magnetic_order": "antiferromagnetic"}, "notes_on_the_results": {"notes": ["The gap of these bands, 0.44 eV, is well under HSE06's, 2.46, but HSE06 can overstate the gaps of such compounds, so either may be the nearer.", "The magnetic cell is twice as large as the crystal's primitive cell. That folds the bands, so the next band can be the same one, brought from another wavevector.", "The remaining notes are on the crystal's structure and ground state.", "In its magnetic order, a distortion shifts atoms by up to 0.04 Å, which is averaged out in the structure that is given.", "The ground state's band edges weren't searched for again with spin–orbit coupling, so its gap with that may be too wide.", "Without a U, the gap in r²SCAN of a compound with moments on an open d shell can be several times too narrow."], "on_the_method": {"known_error": "We have no test on magnets or on bands as narrow as its electrons', whose masses depend strongly on the functional, and whose real carriers often hop as small polarons."}}, "run_times": {"this_property": ["r²SCAN single point with band energies, 9 runs (32 atoms, 96 k-points, spin-polarised): from 17 s (bands at 24 k-points) to 4.5 min (bands at 160 k-points) on 16 vCPUs, summing to 21 min.", "BoltzTraP2, band interpolation and Boltzmann transport (32 atoms, 14 bands, 261 irreducible k-points): 8 s on 4 vCPUs (AMD EPYC).", "Together these used 5.5 vCPU-hours."]}}